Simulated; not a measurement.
{"formula": "Sr5LaTe6", "space_group": "C2/m", "property": "Bader charges", "method": {"name": "r²SCAN+rVV10, with Bader's analysis of the density", "program": "our DFT code", "known_error": "In our tests on over 100 crystals, our DFT code's and VASP's mean charges of an element differed by 0.01 e in the median, and by about 0.3 e at most, in perchlorates, where our DFT code's match a calculation with all the electrons."}, "notes": ["A Bader charge is not an oxidation state: in a salt it's usually smaller, and in an alloy it also counts how the atoms share the space.", "Our own script averages the atoms' charges, and gives any maximum of the density on a bond between two like atoms of a non-metal or metalloid to those atoms.", "Electrons between the atoms, as in an electride, count as an atom's unless the density has a maximum there.", "The values leave out spin–orbit coupling."], "values": {"mean_charges_e": {"Sr": 1.45, "La": 1.67, "Te": -1.49}, "mean_basin_volumes_Å3": {"Sr": 20.6, "La": 24.8, "Te": 51.1}}, "structure": {"cell": {"a": 8.101, "b": 14.026, "c": 8.103, "beta": 109.47}, "sites": [["Sr", "2a", 0, 0, 0], ["Sr", "4g", 0, 0.3319, 0], ["Sr", "4h", 0, 0.1663, 0.5], ["La", "2d", 0, 0.5, 0.5], ["Te", "4i", 0.254, 0, 0.7481], ["Te", "8j", 0.2467, 0.3356, 0.7471]], "relaxed_in": "r²SCAN+rVV10", "starting_structure": "a calculated one from the Alexandria database"}, "ground_state": {"method": "r²SCAN+rVV10", "program": "our DFT code", "energy_above_hull_meV_per_atom": 28, "magnetic_order": "none"}, "notes_on_the_results": {"notes": ["The remaining notes are on the crystal's structure and ground state.", "The ground state's Fermi level lies about 0.6 eV above a gap of about 1.8 eV, with 1 electron between them for every 12 atoms."]}, "run_times": {"this_property": ["Our DFT code, r²SCAN+rVV10 single point with Bader charges (12 atoms, 6×6×6 k-mesh): 27 s on 16 vCPUs (AMD EPYC)."]}}